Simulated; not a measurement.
{"formula": "C10H9N3O2S2", "space_group": "P-1", "property": "spin–orbit splittings at the band edges", "method": {"name": "r²SCAN with spin–orbit coupling", "program": "dft", "known_error": "In our tests on 11 semiconductors with no atom heavier than tellurium, r²SCAN's split-off energies were typically 5% under the measured ones (in Carrier and Wei, arXiv:cond-mat/0403409), while its gaps are usually too narrow, and its spin splittings have had only one test against measurement (Sakano et al., arXiv:1205.3005)."}, "notes": ["The bands, and so the gap, were made self-consistent with spin–orbit coupling, with no atom moved.", "The crystal has an inversion, which with time reversal keeps every level twofold, so no band's spins are split.", "Coordinates of k are in the reciprocal axes of the conventional cell."], "caution": "The crystal's structure or ground state is in some doubt; see the notes after the results.", "structure": {"cell": {"a": 6.07, "b": 7.927, "c": 11.885, "alpha": 82.62, "beta": 76.42, "gamma": 89.75}, "sites": [["C", "2i", 0.0108, 0.3252, 0.1551], ["C", "2i", 0.1458, 0.2608, 0.6827], ["C", "2i", 0.2363, 0.8592, 0.5624], ["C", "2i", 0.24, 0.7036, 0.9779], ["C", "2i", 0.2626, 0.9913, 0.627], ["C", "2i", 0.2842, 0.1791, 0.2321], ["C", "2i", 0.3663, 0.7164, 0.5644], ["C", "2i", 0.4222, 0.9788, 0.6931], ["C", "2i", 0.4432, 0.167, 0.3034], ["C", "2i", 0.4724, 0.2996, 0.3686], ["H", "2i", 0.0239, 0.3546, 0.6639], ["H", "2i", 0.1056, 0.2178, 0.7767], ["H", "2i", 0.1104, 0.871, 0.5107], ["H", "2i", 0.2691, 0.0712, 0.185], ["H", "2i", 0.2499, 0.43, 0.3124], ["H", "2i", 0.3169, 0.3176, 0.6554], ["H", "2i", 0.3436, 0.615, 0.5148], ["H", "2i", 0.3868, 0.4787, 0.9225], ["H", "2i", 0.4486, 0.0783, 0.7435], ["O", "2i", 0.1224, 0.1243, 0.6188], ["O", "2i", 0.3516, 0.4413, 0.3664], ["N", "2i", 0.1327, 0.5517, 0.8431], ["N", "2i", 0.161, 0.3136, 0.2233], ["N", "2i", 0.267, 0.5706, 0.9163], ["S", "2i", 0.0143, 0.8184, 0.9439], ["S", "2i", 0.3931, 0.75, 0.0699]], "relaxed_in": "r²SCAN+rVV10", "starting_structure": "a measured one from the Crystallography Open Database"}, "values": {"r²SCAN_gap_without_the_coupling_eV": 1.64, "r²SCAN_gap_with_the_coupling_eV": 1.64, "valence_top_at": "zone-boundary point k = (0, 0, 0.5)", "conduction_bottom_at": "zone-boundary point k = (0, 0.5, 0)", "valence_spin_splitting_meV": 0, "valence_spin_splitting_coefficient_α_eV_Å": 0, "conduction_spin_splitting_meV": 0, "conduction_spin_splitting_coefficient_α_eV_Å": 0}, "ground_state": {"method": "r²SCAN+rVV10", "program": "dft", "energy_above_hull_meV_per_atom": 275, "magnetic_order": "none"}, "notes_on_the_results": {"notes": ["Without the coupling, neither edge is a threefold level that lies clear of the other bands, so no split-off energy is given.", "The remaining notes are on the crystal's structure and ground state.", "Its volume ends 6% smaller than in the measured structure from which it began. The calculation leaves out thermal and zero-point expansion.", "In our tests on crystals of molecules, so narrow a gap in r²SCAN+rVV10 was typically 25 to 40% narrower than HSE06's, which may itself be too narrow."]}, "run_times": {"this_property": ["r²SCAN single point, 2 runs (52 atoms): 8 s (20 k-points) and 17 s (72 k-points) on 16 vCPUs (AMD EPYC).", "r²SCAN single point with band energies, 3 runs (52 atoms, 20 k-points): from 14 s (bands at 50 k-points) to 30 s (bands at 104 k-points) on 16 vCPUs (AMD EPYC), summing to 60 s.", "r²SCAN+SOC single point with band energies (52 atoms, 20 k-points, with a search for the band edges over many further k-points): 24 s on 16 vCPUs (AMD EPYC).", "Together these used 29 vCPU-minutes."]}}